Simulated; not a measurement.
{"material": "amorphous Ga₄₃Sn₄₂Zn₉Al₆ oxide", "nominal_atomic_percent": {"Al": 2.25, "Ga": 16.14, "O": 62.48, "Sn": 15.76, "Zn": 3.38}, "how_its_cells_were_made": "The learned potential PET-MAD-S 1.6 cooled 6 melts of about 98 atoms (starting temperature 3300 to 3600 K) at 72 to 80 K/ps, with its pressure corrected to DFT's, to 45% of their starting temperature, and then to 300 K in a few ps. VASP, in r²SCAN+rVV10 without spin, then relaxed each glass's atoms and volume at 0 K. Springs kept the hot anions from pairing. So fast a quench leaves more disorder than a real glass has, and the composition may really crystallise or unmix.", "cell": "Number 4 of 6. One cell's values scatter about the glass's.", "atoms_in_the_cell": {"Al": 3, "Ga": 15, "O": 60, "Sn": 15, "Zn": 3}, "structure": {"method": "A learned potential's quench, last relaxed in r²SCAN+rVV10 by our DFT code.", "cubic_cell_side_angstrom": 10.476, "positions_angstrom": {"Al": [[4.59, 9.63, 2.38], [10.36, 9.82, 8.53], [3.37, 2.36, 4.2]], "Ga": [[1.74, 2.19, 1.45], [4.91, 5.06, 4.68], [0.02, 3.01, 4.07], [5.9, 7.72, 4.5], [8.35, 8.11, 9.51], [1.94, 9.73, 0.77], [7.05, 10.3, 0.31], [8.3, 7.28, 1.84], [4.85, 4.42, 8.83], [2.95, 1.73, 8.86], [9.89, 0.17, 2.58], [0.78, 7.28, 0.01], [9.25, 1.37, 10.33], [10.12, 4.75, 1.61], [4.41, 3.86, 1.56]], "O": [[9.28, 3.4, 9.96], [3.02, 10.28, 2.13], [4.29, 6.84, 4.6], [4.59, 5.15, 2.82], [0.05, 1.1, 4.04], [2.02, 7.83, 1.33], [8.67, 9.97, 9.69], [6.46, 0.44, 6.48], [4.19, 0.64, 7.47], [4.99, 9.31, 4.11], [4.68, 2.57, 8.94], [2.23, 2.75, 10.25], [6.68, 5.35, 5.12], [7.64, 2.49, 7.29], [10.14, 1.26, 8.72], [0.85, 5.43, 0.43], [9.38, 7.21, 0.26], [0.62, 0.71, 1.18], [0.5, 3.25, 2.28], [9.43, 6.09, 2.7], [4.08, 7.59, 9.45], [3.02, 0.11, 9.82], [7.77, 2.66, 4.23], [8.46, 0.91, 1.58], [3.96, 3.69, 5.41], [7.03, 5.86, 1.06], [1.45, 6.89, 8.64], [7.4, 7.71, 3.45], [10.0, 7.35, 5.45], [6.02, 2.97, 1.57], [2.02, 2.2, 7.34], [9.55, 8.17, 8.06], [9.71, 8.9, 2.98], [9.97, 2.25, 6.19], [5.9, 10.1, 9.26], [4.71, 7.88, 1.82], [5.86, 0.16, 1.71], [9.86, 4.52, 4.78], [1.72, 2.96, 4.82], [6.68, 4.43, 9.02], [9.33, 10.14, 6.08], [6.84, 7.23, 8.86], [3.07, 4.7, 8.24], [5.06, 1.6, 4.14], [4.46, 5.1, 0.12], [1.86, 5.62, 3.33], [2.83, 0.74, 4.98], [3.24, 2.7, 2.43], [0.77, 9.12, 9.96], [1.9, 6.05, 6.19], [7.1, 8.42, 0.67], [5.05, 5.72, 7.31], [8.5, 3.85, 1.96], [7.03, 7.96, 6.0], [1.24, 9.93, 7.34], [3.9, 8.5, 6.91], [7.28, 1.71, 10.0], [7.66, 0.05, 4.07], [0.54, 4.42, 7.76], [8.76, 5.39, 7.44]], "Sn": [[5.66, 6.96, 0.16], [4.66, 0.13, 5.57], [7.39, 3.91, 0.33], [8.18, 1.26, 5.65], [9.43, 3.2, 7.93], [3.24, 6.74, 7.62], [3.22, 6.77, 2.68], [8.68, 8.73, 4.75], [2.17, 4.02, 6.46], [1.02, 0.84, 5.99], [4.12, 9.45, 8.65], [6.99, 6.21, 7.08], [6.76, 1.54, 2.89], [6.2, 1.41, 8.29], [10.46, 6.54, 7.23]], "Zn": [[8.13, 4.69, 3.87], [1.58, 4.44, 9.53], [0.3, 6.2, 4.13]]}}, "density": {"method": "The volume that VASP's r²SCAN+rVV10 gave after the learned potential's quench.", "known_error": "It was 4% from the measured density (root mean square) in 45 oxide glasses and dense films.", "g_per_cm3": 5.87}, "thermal_conductivity": {"method": "Calculated by the harmonic theory of Allen and Feldman, in r²SCAN+rVV10 without spin, by our plane-wave PAW DFT code. That relaxed the cell's atoms again at its volume, to 0.003 eV/Å, and found its force constants by perturbation theory, at 500 eV and Γ. They were interpolated to 4×4×4 wavevectors, with the long-ranged forces of the Born charges. A mode's diffusivity sums its couplings to the others by the heat flux, and we gave that sum's delta function a Gaussian's standard deviation of 1.2 meV, which is four spacings of the lower half of the modes. The modes have Bose–Einstein statistics, and the structure is frozen at every temperature. Anharmonicity, the long free paths of sound waves, any electrons' heat and a film's interfaces are left out.", "known_error": "It usually reads low, and it failed its check on films. For about 55 bulk oxide glasses at room temperature, it gave a median 0.8 of the measured value, and 0.65 to 1.1 for eight in ten. About a quarter of those were measured as diffusivities, which we multiplied by our own heat capacities. For 19 oxide and nitride films the median was 0.8 too, but that range was 0.5 to 1.6, and it predicted the changes between one laboratory's films no better than assuming none. In–Zn and In–Ga–Zn oxides read 0.45 to 0.75, and no oxide of Hf or Zr could be checked. Other temperatures are nearly unchecked, and the cold values can be much lower still, as Si₃N₄'s was at 100 K.", "cautions": ["Some of these results are doubtful; see the notes after them."], "at_300_k_w_per_m_k": 0.847, "along_x_y_and_z_at_300_k_w_per_m_k": [0.861, 0.832, 0.847], "by_temperature_w_per_m_k": {"100 K": 0.442, "150 K": 0.598, "200 K": 0.71, "250 K": 0.789, "300 K": 0.847, "400 K": 0.918, "500 K": 0.957, "600 K": 0.981}, "notes_on_the_results": {"cautions": ["In this cell, some interpolated modes away from Γ are imaginary, and are left out."]}}, "dielectric_response": {"method": "Perturbation theory in r²SCAN+rVV10 by our DFT code, on a shifted 2×2×2 mesh, with the ions' part from the harmonic modes at Γ. One soft mode can dominate that part in a cell.", "known_error": "These weren't themselves checked against measurements. In 356 oxide cells both constants were a median 2% above those of a method in VASP, whose static constant erred by about 25% against measured oxides. That one was 1.6 to 1.8 times too high for five of nine films with much La or Zr, and only 0.4 to 0.6 of the four highest measured constants, those of Nb₂O₅, SrTa₂O₆, LaLuO₃ and a bismuth borate.", "electronic_dielectric_constant": 3.99, "static_dielectric_constant": 21.6, "mean_born_charges_e": {"Al": 3.0, "Ga": 3.04, "O": -2.03, "Sn": 4.04, "Zn": 2.19}}, "run_times": ["r²SCAN+rVV10 relaxation, perturbation theory with a field and Allen–Feldman sums in our DFT code (96 atoms): 526 s on 16 vCPUs (AMD EPYC)."]}